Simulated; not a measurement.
{"formula": "NiAl", "space_group": "P2_13", "property": "plasma frequency and Fermi velocity", "method": {"name": "r²SCAN", "program": "The DFT code and BoltzTraP2 26.3.1", "known_error": "In our tests on 28 metals, its plasma frequencies missed the measured ones by 13% in the median and were mostly too high, most of all in the magnets Fe and FeSn, at 1.7 and 2.6 times the measured."}, "notes": ["BoltzTraP2 interpolated the bands from 295 irreducible k-points. The sums over the Fermi surface are at 300 K, without spin–orbit coupling. The plasma frequency is Drude's, unscreened. All electrons are taken to have one mean free path λ, which isn't calculated. Correlations that make electrons heavier are left out."], "structure": {"cell": {"a": 4.578}, "sites": [["Ni", "4a", 0.1041, 0.1041, 0.1041], ["Al", "4a", 0.4054, 0.4054, 0.4054]], "relaxed_in": "r²SCAN", "starting_structure": "a calculated one from the Alexandria database"}, "values": {"plasma_frequency_eV": 2.81, "rms_fermi_velocity_1e5_m_per_s": 3.6, "resistivity_times_mean_free_path_1e-16_ohm_m2": 24.3}, "ground_state": {"method": "r²SCAN", "program": "dft", "energy_above_hull_meV_per_atom": 34, "magnetic_order": "none"}, "notes_on_the_results": {"notes": ["On their own k-mesh, these sums have 0.28 states per eV and atom at the Fermi level.", "The remaining notes are on the crystal's structure and ground state.", "The crystal lies 34 meV per atom above another structure of this formula, a measured one (COD 9008802) in space group Pm-3m."]}, "run_times": {"this_property": ["r²SCAN single point with band energies, 2 runs (8 atoms, 432 k-points): 10 s (bands at 48 k-points) and 14 s (bands at 121 k-points) on 4 vCPUs (AMD EPYC).", "r²SCAN single point with band energies, 3 runs (8 atoms, 432 k-points): from 8 s (bands at 295 k-points) to 11 s (bands at 320 k-points) on 16 vCPUs (AMD EPYC), summing to 29 s.", "BoltzTraP2, band interpolation and Boltzmann transport, 3 runs (8 atoms, 4 bands): from 3 s (48 irreducible k-points) to 4 s (295 irreducible k-points) on 4 vCPUs (AMD EPYC), summing to 10 s.", "Together these used 10 vCPU-minutes."]}}